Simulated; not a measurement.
{"formula": "Fe2RhPd5", "space_group": "Pbam", "property": "magnetocrystalline anisotropy and orbital moments", "method": {"name": "r²SCAN with spin–orbit coupling, in the projected form, by second variation, summed by tetrahedra, without the spins' canting", "program": "dft", "known_error": "On 20 ferromagnetic metals in our tests, given their measured structures and orders, it had the measured easy direction for 16 and the anisotropy constant within a factor of two for 10, but another order can reverse its sign. r²SCAN has no unique form for spins that can tilt. On 60 random magnets with small cells, in the DFT code but with smearing, older PAW data and coarser k-meshes, the spin–orbit part in its multicollinear form, which we trust less, differed from the projected form's by a median of 21%, and had the other sign for 6."}, "notes": ["The anisotropy field is 2K/M, the magnetic hardness is √(K/μ₀M²), and the bound on the energy product is for a coercivity as large as that field.", "The anisotropy is for 0 K, and includes the dipolar energy. We haven't tested the orbital moments against measurements.", "An element's sites are numbered as they come in the structure.", "The remaining notes are on the crystal's structure and ground state.", "r²SCAN puts the magnetic metals Cr, Fe and Co too low in energy beside many of their compounds, so one that has been made can seem unstable, most of all where that element is among its competing phases.", "r²SCAN can give a metal moments that are too large, or that the real one lacks, and can choose the wrong order."], "caution": "The crystal's structure or ground state is in some doubt; see the notes after the results.", "values": {"anisotropy_constant_MJ_per_m3": 0.11, "anisotropy_energy_meV_per_magnetic_atom": 0.04, "easy_axis": "b", "hard_axis": "c", "direction_is_clear_of_the_k_point_error": true, "anisotropy_field_T": 0.28, "magnetic_hardness_parameter": 0.38, "bound_on_the_energy_product_kJ_per_m3": 159, "spin_magnetisation_T": 0.99, "orbital_moments_μB": {"spins along b": {"Fe": 0.065, "Rh": 0.071, "Pd1": 0.037, "Pd2": 0.037, "Pd3": 0.038}, "spins along a": {"Fe": 0.066, "Rh": 0.073, "Pd1": 0.042, "Pd2": 0.038, "Pd3": 0.035}}}, "structure": {"cell": {"a": 5.464, "b": 10.92, "c": 3.824}, "sites": [["Fe", "4g", 0.2397, 0.1221, 0], ["Rh", "2b", 0, 0, 0.5], ["Pd", "2d", 0, 0.5, 0.5], ["Pd", "4g", 0.2458, 0.3757, 0], ["Pd", "4h", 0.0079, 0.7506, 0.5]], "relaxed_in": "r²SCAN", "starting_structure": "a calculated one from the Alexandria database"}, "ground_state": {"method": "r²SCAN", "program": "dft", "energy_above_hull_meV_per_atom": 31, "magnetic_order": "ferromagnetic"}, "notes_on_the_results": {"notes": ["Spin–orbit coupling is added to the collinear state by second variation. In r²SCAN the spin moments within atomic spheres are Fe 3.51, Rh 1.01, Pd1 0.41, Pd2 0.42, Pd3 0.40 μB. The magnetic atoms are taken to be those of Fe.", "The easiest direction is b. Spins along a cost 0.0397 meV per magnetic atom more, and along c, the hardest, 0.0903. The barrier between the first two is K = 0.111 MJ/m³, to within about 0.033 from the k-points and how they are summed.", "In meV per magnetic atom, the energy along a less that along b is made of +0.0381 from spin–orbit coupling in second variation with smearing, +0.0015 from removing the smearing and +0.0001 from the dipolar fields between the atoms (without a sample's shape). Half the change in each element's spin–orbit energy is Fe −0.0114, Rh +0.0520, Pd +0.0036. That splits what two elements cause together equally between them, and would add up to the first part if second order were exact.", "Orbital moments are means over a site's atoms, projected on orthogonalised (Löwdin) atomic orbitals, in second variation, and positive where parallel to the atom's spin.", "The dipolar part is summed over the spin density of the run without spin–orbit coupling. It leaves out each atom's field on itself, taking an atom to be all the points that lie nearest to it.", "In its projected form, r²SCAN sees the spin density only along the direction that is being tested, so a tilt of the spins away from that direction has no exchange field. Symmetry lets the spins cant when they lie along some of these directions. The projected form leaves out the energy of that canting, which can exceed the whole anisotropy, and reverse its sign.", "The finest k-mesh has 5,832 points. The directions' energies are summed on it by tetrahedra, which have no smearing but converge more slowly with the k-mesh. The density, the spin and orbital moments and the elements' shares have a Gaussian smearing of 0.1 eV. The PAW data and the cutoff, of 561 eV, are the defaults of the DFT code.", "The remaining notes are on the crystal's structure and ground state.", "The ground state leaves out spin–orbit coupling, which is strong on Rh, and can change or remove the moments, and with them the order and any gap."]}, "run_times": {"this_property": ["r²SCAN single point (16 atoms, 216 k-points, spin-polarised): 42 s on 8 vCPUs (Intel Xeon).", "NumPy and SciPy, dipolar sum over the spin density: 6 s on 8 vCPUs (Intel Xeon).", "r²SCAN single point with force-theorem magnetic anisotropy, continued from the converged state, 2 runs (16 atoms, 216 k-points, spin-polarised): 6.8 min (1,728-point k-mesh for the non-self-consistent bands) and 16 min (5,832-point k-mesh for the non-self-consistent bands) on 8 vCPUs (Intel Xeon).", "Together these used 3.1 vCPU-hours."]}}